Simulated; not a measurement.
{"formula": "Y6MoO12", "space_group": "R-3", "property": "vacancy", "of": {"defect": "O vacancy", "site": ["O", "18f", 0.0382, 0.1828, 0.888], "charge": 0}, "method": {"name": "r²SCAN supercell, relaxed in a fixed cell", "program": "dft", "known_error": "In 25 pure metals the vacancy's energy was 0.3 eV from the measured one on average and up to 1.1 eV off, and O's in twelve oxides 0.8 eV and up to 1.9; no alloy or metallic compound was checked, and of magnetic compounds only two oxides, whose O vacancies were 0.3 and 0.9 eV too high."}, "notes": ["It is in a supercell of 114 atoms that repeats every 11.7 Å.", "In the compound the chemical potential of O is at most its element's, and wherever it is lower, the vacancy costs less by as much.", "Only the neutral defect was calculated, though in a crystal with a gap a charged one may cost less.", "An element's sites are numbered in the order in which the structure lists them.", "The remaining notes are on the crystal's structure and ground state.", "The gap in r²SCAN is typically 20 to 30% too narrow, by our tests."], "values": {"formation_energy_with_its_atom_put_in_its_element_eV": 4.58, "the_same_with_no_atom_moved_eV": 5.84, "element_as": "O₂ molecules", "change_of_net_moment_muB": 0.0}, "structure": {"cell": {"a": 9.75, "c": 9.326}, "sites": [["Y", "18f", 0.0424, 0.2551, 0.6439], ["Mo", "3a", 0, 0, 0], ["O", "18f", 0.032, 0.2235, 0.4003], ["O", "18f", 0.0382, 0.1828, 0.888]], "relaxed_in": "r²SCAN", "starting_structure": "a calculated one from the Materials Cloud three-dimensional crystals database, as copied in the data set Massive Atomic Diversity"}, "ground_state": {"method": "r²SCAN", "program": "dft", "energy_above_hull_meV_per_atom": 0, "magnetic_order": "none"}, "notes_on_the_results": {"notes": ["Of the sites that DFT relaxed, the cheapest is O2.", "Relaxing moves the nearest atom, Mo, by 0.23 Å outwards.", "The crystal's gap in r²SCAN is 2.63 eV, and the vacancy leaves 2.0 electrons in it, about 2.1 eV above the valence band.", "A learned potential (PET-OMat) gave DFT its first guesses, and found no other low minimum by pushing the atoms around this vacancy. From the undistorted crystal, DFT reached the same energy. Also relaxed: O1, 0.12 eV higher (its largest move is Y's 0.38 Å and its highest filled level lies about 2.2 eV above the valence band)."]}, "run_times": {"this_property": ["The learned potential PET-OMat, relaxations of a supercell with a vacancy (113 atoms, 2 defect positions): 68 s on 16 vCPUs (Intel Xeon).", "r²SCAN relaxation in a fixed cell, 9 runs (4 k-points): from 4.3 min (114 atoms, 5 steps) to 74 min (113 atoms, spin-polarised, 16 steps) on 16 vCPUs, summing to 4.3 h.", "r²SCAN single point, 2 runs (113 atoms, 4 k-points, spin-polarised): 8.4 to 13 min each on 32 vCPUs (AMD EPYC).", "r²SCAN single point, 2 runs (19 atoms): 9 s (24 k-points) and 21 s (72 k-points) on 4 vCPUs (Intel Xeon).", "r²SCAN single point, 11 runs (113 atoms, spin-polarised): from 2.0 min to 24 min (both of those: 4 k-points) on 16 vCPUs, summing to 85 min.", "Together these used 103 vCPU-hours.", "Its runs, timed or not, include those on the perfect crystal, but not any shared ones behind its element's energy."]}}